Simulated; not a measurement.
{"material": "amorphous SiO₂/largely crystalline HfO₂ with an oxide layer of 50% Be and 50% In", "family": "dipole layers between amorphous silica and largely crystalline hafnia", "design": {"dopant": "Be", "codopant": "In", "share": 50}, "added_cations_1e14_per_cm2": {"Be": 3.63, "In": 3.63}, "method": "Learned potentials made this structure. NEP89 quenched the two films, and PET-MAD relaxed them, and then, with every mass set to 25 u, melted the middle of the stack at 5000 K, held it at 3200 K for 4.5 ps, cooled it to 1400 K in 9 ps and then to 100 K, and relaxed it. r²SCAN at 500 eV (PAW, Γ point, dipole correction) then relaxed it for up to 12 steps, towards 0.12 eV/Å. Atoms tagged 0 stayed where the potentials put them, and those tagged 2 moved as one body. The undoped stacks' and crystalline oxides' values were calculated beforehand in the DFT code, with the same PAW files. A threshold shift is the vacuum step of a blank, which is the same stack with a layer of HfO₂, less this stack's.", "check_against_measurements": "This method missed its check: for six elements, differences between mean shifts were 0.32 V off, where 0.25 was allowed and predicting no change gives 0.44. That supports a large change's direction, and not its size. The other quantities are unchecked. No measured shift was compared for Be. No measured shift was compared for In.", "limits": "There is no silicon channel, gate metal or fixed charge, and the layer was put at the interface by hand. The potentials have no explicit long-range electrostatics. PET-MAD's energies favour large dipoles more than r²SCAN's do, so it probably exaggerates differences between layers. The slab's free faces can set its gap. The melt's height is fixed by an assumed volume for each oxide, which the added thickness mostly repeats.", "note": "This is one small glass. Its step scatters from glass to glass by 0.6 to 1.2 V, depending on the layer, so only the mean of many is a prediction. A state's shares are as the DFT code divides it among the atoms, and another division would give other shares.", "zero_of_the_shifts": "The blank only adds HfO₂ to HfO₂, which should shift nothing, yet its vacuum step lies 0.26 ± 0.05 V from that of the stack with no layer, for an unknown cause. So the zero of these shifts is unsure by about that much, and those from the blank were mostly more negative than the measured ones. This layer's mean shift is negative from the blank and positive from the stack with no layer, so the calculation doesn't show which way it moves a threshold.", "threshold_shift_of_all_cells_V": {"mean": -0.078, "standard_error": 0.077, "cells": 125, "mean_from_the_stack_with_no_layer": 0.182}, "r2SCAN": {"vacuum_step_hafnia_less_silica_eV": -2.352, "slab_gap_eV": 2.472, "highest_filled_state_shares": {"O": 0.94, "Si": 0.03, "Hf": 0.0, "In": 0.01, "Be": 0.02}, "lowest_empty_state_shares": {"O": 0.46, "Si": 0.01, "Hf": 0.06, "In": 0.45, "Be": 0.01}, "threshold_shift_V": 0.353, "largest_force_left_eV_per_angstrom": 0.115, "dopants": {"Be": {"effective_coordination_number": 2.95, "oxygen_bond_angstrom": 1.57, "share_of_its_oxygens_on_Si": 0.25, "share_of_its_oxygens_on_Hf": 0.67}, "In": {"effective_coordination_number": 4.01, "oxygen_bond_angstrom": 2.08, "share_of_its_oxygens_on_Si": 0.6, "share_of_its_oxygens_on_Hf": 0.53}}, "Si_O_Si_bridges": 41, "oxygens_on_one_Si": 14, "O_O_bonds": 0}, "HSE06_on_that_structure": {"vacuum_step_hafnia_less_silica_eV": -2.492, "slab_gap_eV": 3.58}, "structure_from_the_learned_potentials": {"cell_angstrom": [10.5, 10.5, 28.0], "elements": "O O O O Si O O Si O O O Si O O Si O O Si O O O O O O O O O O Si O Si O Si O O Si O Si O O O O Si O Si O O Si O O Si Si Si O O Si O O O O O Si Si O Si Si O Si Si Si O O O O O O O O O O O Hf Hf O Hf Hf O O O O O O O O O O O O O Hf O Hf O Hf O O O Hf O O O O Hf O O O O O Hf O Hf O Hf Hf Hf Hf Hf Hf Hf Hf O O O Hf Hf O O Hf O O O Hf O Hf O O In In O O In Be O O Be Be O In O Be O O", "tags": "101111010100111100110011010010011000100010010101010101110000000101001001112111112221212111222121222222121211122211112212112111112122122222221112111111111111111111", "positions_angstrom": [[10.17, 8.725, 13.936], [8.316, 8.392, 5.256], [3.746, 4.437, 11.751], [0.722, 10.347, 12.084], [0.515, 10.058, 13.68], [8.081, 2.825, 12.97], [6.318, 6.711, 5.077], [5.924, 2.517, 15.99], [1.421, 1.264, 5.331], [4.698, 9.801, 14.89], [6.534, 1.057, 5.756], [5.37, 5.598, 5.769], [4.467, 9.544, 10.08], [4.495, 5.195, 9.42], [8.969, 7.599, 10.566], [10.467, 3.176, 11.896], [9.181, 1.003, 5.397], [1.27, 0.757, 8.628], [6.6, 0.563, 10.099], [9.178, 1.143, 10.543], [0.269, 9.429, 5.532], [5.67, 9.144, 5.564], [7.98, 7.412, 11.859], [3.274, 7.44, 8.939], [2.613, 5.385, 7.372], [6.267, 5.303, 11.68], [7.86, 4.992, 7.933], [8.038, 2.604, 7.114], [4.747, 5.472, 11.027], [3.978, 0.631, 5.532], [2.709, 4.539, 5.988], [9.122, 6.198, 9.83], [3.704, 8.183, 10.342], [3.137, 3.019, 6.285], [5.168, 0.045, 7.829], [8.206, 8.943, 8.156], [1.106, 2.002, 9.757], [0.126, 0.5, 5.915], [1.202, 4.577, 5.396], [2.591, 0.856, 7.701], [9.877, 5.321, 17.332], [9.595, 8.329, 7.578], [6.825, 8.054, 5.839], [4.51, 7.076, 11.241], [2.78, 1.459, 6.2], [4.308, 1.751, 9.48], [8.992, 4.563, 5.594], [7.404, 6.022, 12.578], [10.44, 6.802, 5.604], [7.751, 10.34, 12.463], [10.389, 5.257, 6.076], [1.044, 9.254, 10.952], [3.793, 6.082, 8.213], [1.221, 9.898, 9.483], [9.456, 3.601, 9.585], [9.397, 3.715, 13.039], [3.939, 5.173, 5.1], [8.042, 10.459, 7.591], [7.034, 8.044, 7.468], [0.086, 0.824, 7.527], [4.993, 6.322, 7.17], [9.786, 8.22, 5.962], [7.77, 4.099, 6.584], [8.209, 8.764, 9.741], [9.235, 4.966, 8.803], [5.182, 0.392, 9.429], [6.305, 4.276, 5.925], [5.329, 0.082, 6.206], [10.098, 2.413, 10.481], [7.97, 1.132, 6.479], [10.423, 5.112, 7.711], [2.415, 8.473, 11.295], [3.678, 1.077, 12.193], [9.8, 3.517, 19.26], [5.752, 7.014, 22.868], [9.669, 8.531, 17.275], [4.632, 3.553, 19.247], [4.556, 6.444, 18.912], [5.642, 1.18, 16.982], [7.443, 10.072, 15.235], [8.514, 1.763, 21.106], [1.794, 8.76, 22.495], [4.381, 0.011, 21.395], [6.94, 7.745, 16.376], [9.628, 3.513, 21.395], [6.019, 5.15, 18.861], [5.792, 5.257, 20.912], [1.916, 7.735, 16.131], [8.781, 5.211, 12.758], [7.146, 3.024, 18.726], [8.194, 7.009, 22.921], [2.942, 0.01, 22.919], [3.265, 5.261, 21.107], [7.34, 5.229, 17.346], [0.501, 7.012, 22.867], [1.806, 3.463, 19.148], [5.752, 3.51, 22.87], [0.544, 8.759, 20.91], [2.942, 3.51, 22.923], [1.794, 5.26, 22.495], [8.193, 0.01, 22.919], [7.046, 8.759, 22.496], [1.793, 7.189, 18.803], [1.794, 1.758, 22.495], [6.916, 6.773, 13.968], [0.542, 5.261, 20.909], [9.936, 0.087, 19.298], [6.192, 1.24, 18.952], [2.401, 5.144, 17.313], [3.265, 1.762, 21.106], [8.516, 8.76, 21.106], [8.514, 5.262, 21.105], [0.729, 2.312, 15.344], [4.142, 9.003, 17.516], [9.829, 6.96, 19.323], [6.816, 9.835, 18.556], [8.193, 3.512, 22.922], [5.792, 1.752, 20.913], [3.724, 1.009, 14.047], [0.542, 1.752, 20.911], [0.723, 1.685, 18.732], [4.584, 6.945, 15.612], [7.045, 1.759, 22.497], [3.283, 7.067, 17.376], [0.443, 8.827, 18.723], [0.799, 5.309, 18.793], [8.654, 3.605, 17.508], [8.527, 6.97, 17.656], [4.379, 3.512, 21.399], [3.274, 3.446, 17.714], [2.942, 7.01, 22.92], [5.793, 8.758, 20.912], [1.878, 10.308, 18.533], [9.631, 0.011, 21.394], [7.045, 5.26, 22.497], [3.265, 8.76, 21.105], [0.502, 3.512, 22.865], [4.38, 7.012, 21.396], [5.752, 0.012, 22.868], [0.501, 0.011, 22.867], [2.091, 1.995, 17.056], [5.971, 9.517, 16.528], [10.186, 3.735, 14.47], [9.63, 7.011, 21.393], [4.403, 0.358, 19.306], [2.083, 10.054, 14.23], [8.14, 8.737, 13.713], [7.636, 1.23, 14.013], [2.482, 2.44, 14.484], [5.521, 1.965, 14.512], [3.364, 2.628, 10.956], [7.832, 0.476, 10.974], [10.308, 0.852, 14.384], [4.991, 3.69, 16.569], [3.411, 10.064, 18.406], [6.1, 6.916, 15.328], [7.12, 7.129, 19.131], [3.201, 8.374, 14.762], [10.403, 8.123, 10.988], [6.676, 8.56, 19.515], [10.071, 2.158, 17.077], [7.529, 2.719, 15.947]]}, "structure_after_r2SCAN": {"cell_angstrom": [10.5, 10.5, 28.0], "elements": "O O O O Si O O Si O O O Si O O Si O O Si O O O O O O O O O O Si O Si O Si O O Si O Si O O O O Si O Si O O Si O O Si Si Si O O Si O O O O O Si Si O Si Si O Si Si Si O O O O O O O O O O O Hf Hf O Hf Hf O O O O O O O O O O O O O Hf O Hf O Hf O O O Hf O O O O Hf O O O O O Hf O Hf O Hf Hf Hf Hf Hf Hf Hf Hf O O O Hf Hf O O Hf O O O Hf O Hf O O In In O O In Be O O Be Be O In O Be O O", "tags": "101111010100111100110011010010011000100010010101010101110000000101001001112111112221212111222121222222121211122211112212112111112122122222221112111111111111111111", "positions_angstrom": [[10.006, 8.589, 13.856], [8.316, 8.392, 5.256], [3.734, 4.398, 11.749], [0.613, 10.265, 12.05], [0.333, 9.926, 13.616], [7.954, 2.726, 12.992], [6.318, 6.711, 5.077], [5.688, 2.262, 15.982], [1.421, 1.264, 5.331], [4.463, 9.561, 14.84], [6.534, 1.057, 5.756], [5.37, 5.598, 5.769], [4.488, 9.515, 10.095], [4.456, 5.161, 9.403], [8.963, 7.574, 10.558], [10.387, 3.105, 11.934], [9.181, 1.003, 5.397], [1.27, 0.757, 8.628], [6.597, 0.539, 10.095], [9.15, 1.118, 10.543], [0.269, 9.429, 5.532], [5.67, 9.144, 5.564], [7.977, 7.334, 11.85], [3.28, 7.437, 8.945], [2.613, 5.385, 7.372], [6.272, 5.225, 11.559], [7.86, 4.992, 7.933], [8.038, 2.604, 7.114], [4.726, 5.423, 10.998], [3.978, 0.631, 5.532], [2.709, 4.539, 5.988], [9.09, 6.166, 9.844], [3.714, 8.158, 10.352], [3.137, 3.019, 6.285], [5.168, 0.045, 7.829], [8.206, 8.943, 8.156], [1.088, 1.986, 9.778], [0.126, 0.5, 5.915], [1.202, 4.577, 5.396], [2.591, 0.856, 7.701], [9.651, 4.929, 17.291], [9.595, 8.329, 7.578], [6.825, 8.054, 5.839], [4.493, 7.027, 11.245], [2.78, 1.459, 6.2], [4.303, 1.724, 9.53], [8.992, 4.563, 5.594], [7.364, 5.926, 12.514], [10.44, 6.802, 5.604], [7.692, 10.269, 12.452], [10.389, 5.257, 6.076], [1.038, 9.21, 10.917], [3.793, 6.082, 8.213], [1.234, 9.888, 9.47], [9.471, 3.6, 9.588], [9.286, 3.593, 13.063], [3.939, 5.173, 5.1], [8.042, 10.459, 7.591], [7.034, 8.044, 7.468], [0.086, 0.824, 7.527], [4.993, 6.322, 7.17], [9.786, 8.22, 5.962], [7.77, 4.099, 6.584], [8.212, 8.749, 9.745], [9.235, 4.966, 8.803], [5.178, 0.373, 9.43], [6.305, 4.276, 5.925], [5.329, 0.082, 6.206], [10.062, 2.39, 10.481], [7.97, 1.132, 6.479], [10.423, 5.112, 7.711], [2.424, 8.47, 11.307], [3.39, 1.028, 12.187], [9.57, 3.09, 19.225], [5.496, 6.572, 22.814], [9.405, 8.13, 17.209], [4.406, 2.987, 19.203], [4.256, 5.848, 18.698], [5.318, 0.911, 16.917], [7.199, 9.874, 15.204], [8.259, 1.321, 21.052], [1.539, 8.318, 22.441], [4.125, -0.431, 21.341], [6.655, 7.438, 16.311], [9.373, 3.071, 21.341], [5.772, 4.646, 18.754], [5.537, 4.815, 20.858], [1.671, 7.44, 16.053], [8.721, 5.108, 12.783], [6.921, 2.657, 18.695], [7.938, 6.567, 22.867], [2.686, -0.432, 22.865], [3.01, 4.819, 21.053], [7.138, 4.843, 17.298], [0.246, 6.57, 22.813], [1.59, 3.082, 19.111], [5.496, 3.068, 22.816], [0.288, 8.317, 20.856], [2.687, 3.068, 22.869], [1.538, 4.818, 22.441], [7.938, -0.432, 22.865], [6.791, 8.317, 22.442], [1.566, 6.771, 18.691], [1.539, 1.316, 22.441], [6.767, 6.632, 13.878], [0.287, 4.819, 20.854], [9.705, -0.334, 19.237], [5.85, 0.924, 18.894], [2.088, 4.712, 17.173], [3.01, 1.32, 21.052], [8.261, 8.318, 21.052], [8.258, 4.82, 21.051], [0.559, 2.099, 15.351], [3.917, 8.567, 17.458], [9.571, 6.55, 19.264], [6.516, 9.517, 18.511], [7.937, 3.07, 22.868], [5.537, 1.31, 20.859], [3.529, 0.822, 14.023], [0.286, 1.31, 20.857], [0.495, 1.248, 18.692], [4.321, 6.646, 15.406], [6.789, 1.317, 22.443], [3.033, 6.63, 17.202], [0.198, 8.398, 18.644], [0.566, 4.922, 18.731], [8.461, 3.232, 17.489], [8.239, 6.597, 17.605], [4.124, 3.07, 21.345], [3.012, 3.053, 17.673], [2.687, 6.568, 22.866], [5.538, 8.316, 20.858], [1.633, 9.865, 18.473], [9.375, -0.431, 21.34], [6.79, 4.818, 22.443], [3.01, 8.318, 21.051], [0.246, 3.07, 22.81], [4.125, 6.57, 21.342], [5.497, -0.43, 22.814], [0.246, -0.431, 22.813], [1.886, 1.56, 17.075], [5.725, 9.22, 16.463], [10.038, 3.552, 14.516], [9.375, 6.569, 21.339], [4.119, -0.081, 19.256], [1.874, 9.901, 14.236], [7.97, 8.617, 13.682], [7.508, 1.103, 14.03], [2.382, 2.26, 14.65], [5.312, 1.798, 14.473], [3.266, 2.604, 10.941], [7.812, 0.446, 10.976], [10.117, 0.716, 14.32], [4.843, 3.464, 16.662], [3.163, 9.618, 18.338], [5.855, 6.675, 15.182], [6.819, 6.772, 19.046], [2.942, 8.145, 14.684], [10.433, 8.042, 10.922], [6.368, 8.198, 19.428], [9.876, 1.8, 17.029], [7.308, 2.379, 15.939]]}, "run_times": ["melt and quench of 2 cells with the learned potential PET-MAD, 64 runs (162 atoms): 2,107 to 5,176 s each on 4 vCPUs (AMD EPYC, Intel Xeon).", "r²SCAN relaxation, 128 runs (162 atoms): 114 to 849 s each on 16 vCPUs (AMD EPYC, Intel Xeon).", "HSE06 single point, 4 runs (162 atoms): 663 to 802 s each on 16 vCPUs (Intel Xeon)."]}